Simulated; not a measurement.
{"material": "amorphous SiO₂/largely crystalline HfO₂ with an oxide layer of 50% Be and 50% P", "family": "dipole layers between amorphous silica and largely crystalline hafnia", "design": {"dopant": "Be", "codopant": "P", "share": 50}, "added_cations_1e14_per_cm2": {"Be": 3.63, "P": 3.63}, "method": "Learned potentials made this structure. NEP89 quenched the two films, and PET-MAD relaxed them, and then, with every mass set to 25 u, melted the middle of the stack at 5000 K, held it at 3200 K for 4.5 ps, cooled it to 1400 K in 9 ps and then to 100 K, and relaxed it. r²SCAN at 500 eV (PAW, Γ point, dipole correction) then relaxed it for up to 12 steps, towards 0.12 eV/Å. Atoms tagged 0 stayed where the potentials put them, and those tagged 2 moved as one body. The undoped stacks' and crystalline oxides' values were calculated beforehand in the DFT code, with the same PAW files. A threshold shift is the vacuum step of a blank, which is the same stack with a layer of HfO₂, less this stack's. In trials with P alone, no chain of bonds joined the silica to the hafnia in 3 of 16 cells. The shift of such a cell is that of two separate faces with the oxide between them, and not of a bonded gate stack.", "check_against_measurements": "This method missed its check: for six elements, differences between mean shifts were 0.32 V off, where 0.25 was allowed and predicting no change gives 0.44. That supports a large change's direction, and not its size. The other quantities are unchecked. No measured shift was compared for Be. No measured shift was compared for P.", "limits": "There is no silicon channel, gate metal or fixed charge, and the layer was put at the interface by hand. The potentials have no explicit long-range electrostatics. PET-MAD's energies favour large dipoles more than r²SCAN's do, so it probably exaggerates differences between layers. The slab's free faces can set its gap. The melt's height is fixed by an assumed volume for each oxide, which the added thickness mostly repeats.", "note": "This is one small glass. Its step scatters from glass to glass by 0.6 to 1.2 V, depending on the layer, so only the mean of many is a prediction. A state's shares are as the DFT code divides it among the atoms, and another division would give other shares.", "zero_of_the_shifts": "The blank only adds HfO₂ to HfO₂, which should shift nothing, yet its vacuum step lies 0.26 ± 0.05 V from that of the stack with no layer, for an unknown cause. So the zero of these shifts is unsure by about that much, and those from the blank were mostly more negative than the measured ones. This layer's mean shift is negative from the blank and positive from the stack with no layer, so the calculation doesn't show which way it moves a threshold.", "threshold_shift_of_all_cells_V": {"mean": -0.254, "standard_error": 0.106, "cells": 126, "mean_from_the_stack_with_no_layer": 0.026}, "r2SCAN": {"vacuum_step_hafnia_less_silica_eV": -0.217, "slab_gap_eV": 4.077, "highest_filled_state_shares": {"O": 0.96, "Si": 0.0, "Hf": 0.04, "Be": 0.0, "P": 0.0}, "lowest_empty_state_shares": {"O": 0.46, "Si": 0.01, "Hf": 0.53, "Be": 0.0, "P": 0.0}, "threshold_shift_V": -1.463, "largest_force_left_eV_per_angstrom": 0.11, "dopants": {"Be": {"effective_coordination_number": 2.91, "oxygen_bond_angstrom": 1.554, "share_of_its_oxygens_on_Si": 0.33, "share_of_its_oxygens_on_Hf": 0.42}, "P": {"effective_coordination_number": 3.96, "oxygen_bond_angstrom": 1.532, "share_of_its_oxygens_on_Si": 0.31, "share_of_its_oxygens_on_Hf": 0.38}}, "Si_O_Si_bridges": 42, "oxygens_on_one_Si": 12, "O_O_bonds": 0}, "structure_from_the_learned_potentials": {"cell_angstrom": [10.5, 10.5, 29.0], "elements": "O O Si O O Si O Si Si O O O Si O O O O O O O O O O Si O O O O O Si Si O Si Si O O O O Si O O O O Si Si O Si Si Si O O Si Si O Si O O O Si O O O Si O Si O O Si O O O Si O O Hf O O O Hf O Hf O O O O O O Hf O O Hf O O O O O Hf O Hf O Hf O Hf O Hf Hf O Hf Hf Hf O Hf O O Hf O O Hf O Hf O Hf O O O O O O O O Hf Hf O Hf O O O O Hf O Hf O O O O O O O O O O Be P O O P Be Be O P O P O Be O O", "tags": "1011100100000111101111000110011001011110001000101000001011010010000110101212212112111221121111211222112222122221212121221122122111121112222112121111111111111111111111", "positions_angstrom": [[6.109, 4.607, 12.272], [4.267, 9.809, 8.722], [4.063, 1.03, 11.648], [9.514, 2.812, 17.352], [2.858, 0.385, 12.678], [1.011, 0.326, 6.675], [6.202, 9.382, 6.802], [6.997, 0.11, 11.804], [4.406, 6.244, 7.144], [1.91, 1.123, 5.574], [3.037, 5.492, 7.535], [6.726, 3.792, 5.114], [10.164, 8.204, 6.562], [1.016, 6.355, 9.982], [7.799, 0.146, 13.246], [5.351, 0.03, 11.848], [8.804, 3.691, 11.344], [7.624, 4.59, 7.532], [2.218, 9.372, 10.379], [6.664, 6.921, 11.104], [0.769, 3.966, 11.421], [3.342, 1.105, 10.188], [8.337, 10.475, 7.793], [10.288, 6.881, 9.104], [7.386, 8.302, 8.841], [1.993, 3.978, 9.29], [7.683, 9.334, 11.124], [5.408, 3.419, 7.396], [9.9, 5.67, 8.098], [1.954, 9.492, 11.973], [6.063, 6.222, 12.444], [10.489, 1.35, 7.381], [3.357, 1.663, 6.1], [1.693, 4.982, 10.503], [8.288, 2.269, 6.461], [2.013, 5.808, 13.695], [2.944, 5.571, 11.314], [4.423, 2.52, 12.11], [7.716, 7.907, 10.357], [9.252, 4.658, 5.61], [2.946, 2.609, 7.382], [0.332, 9.541, 5.949], [4.581, 6.713, 12.836], [2.288, 4.052, 7.71], [7.985, 3.82, 6.142], [8.599, 2.178, 9.096], [7.837, 2.808, 10.344], [4.647, 9.438, 7.181], [2.847, 10.33, 9.248], [0.233, 6.815, 5.928], [1.908, 10.267, 7.9], [6.268, 4.406, 8.386], [8.918, 1.454, 7.699], [4.84, 5.424, 5.778], [5.516, 3.32, 13.037], [10.433, 8.205, 8.177], [2.458, 8.101, 12.57], [6.635, 3.766, 9.812], [7.622, 9.087, 7.456], [9.163, 7.186, 10.26], [4.16, 0.255, 6.328], [5.475, 5.844, 8.352], [6.141, 1.818, 16.577], [4.175, 7.852, 6.934], [10.364, 5.351, 6.566], [8.543, 8.26, 6.403], [1.026, 4.237, 6.709], [2.972, 6.534, 12.66], [3.685, 4.407, 16.42], [4.233, 2.712, 5.184], [7.247, 1.524, 11.082], [5.255, 3.833, 5.8], [1.405, 10.167, 17.767], [6.501, 0.749, 23.825], [5.832, 2.49, 19.689], [6.504, 4.249, 23.835], [1.249, 0.747, 23.826], [6.927, 3.189, 16.408], [2.545, 9.49, 23.457], [3.787, 6.716, 17.587], [4.451, 5.911, 19.362], [9.271, 2.497, 22.066], [5.327, 0.674, 20.332], [10.379, 0.773, 20.259], [4.254, 9.522, 17.956], [8.942, 7.749, 23.878], [6.549, 5.996, 21.874], [9.628, 2.509, 19.329], [3.903, 2.522, 19.064], [6.546, 9.499, 21.868], [0.456, 6.085, 19.518], [9.418, 0.177, 18.08], [10.086, 7.78, 20.217], [5.893, 5.322, 17.976], [6.55, 2.505, 21.872], [9.517, 5.557, 18.314], [7.869, 4.568, 17.536], [1.297, 5.993, 21.874], [2.548, 2.493, 23.459], [6.501, 7.75, 23.827], [9.925, 0.212, 13.715], [5.17, 4.307, 20.317], [7.797, 9.496, 23.452], [4.017, 9.492, 22.066], [10.383, 0.747, 22.352], [7.798, 2.495, 23.456], [6.68, 0.547, 15.686], [7.798, 5.996, 23.459], [2.546, 5.991, 23.461], [10.383, 7.746, 22.353], [3.691, 7.743, 23.884], [5.608, 9.467, 19.331], [3.696, 4.241, 23.886], [1.546, 7.768, 18.81], [5.132, 7.743, 22.356], [7.241, 9.1, 18.364], [4.02, 5.993, 22.073], [0.264, 1.177, 16.823], [1.249, 7.743, 23.829], [10.386, 4.246, 22.356], [1.136, 2.299, 18.465], [0.177, 9.515, 19.263], [8.942, 0.743, 23.877], [9.269, 9.497, 22.06], [9.784, 8.38, 16.778], [3.69, 0.738, 23.879], [1.3, 2.503, 21.872], [2.478, 5.078, 19.469], [0.101, 4.068, 20.215], [5.004, 7.689, 20.12], [2.728, 8.433, 17.402], [5.137, 4.245, 22.36], [6.227, 1.272, 18.073], [2.272, 3.098, 19.84], [10.03, 8.769, 14.35], [4.022, 2.496, 22.072], [1.296, 9.494, 21.87], [8.945, 4.244, 23.88], [5.131, 0.743, 22.354], [7.741, 3.292, 19.265], [8.086, 9.651, 16.702], [1.253, 4.246, 23.834], [1.082, 0.744, 14.858], [9.27, 5.996, 22.07], [4.603, 2.074, 15.99], [9.994, 4.631, 13.415], [7.805, 5.84, 15.934], [6.562, 2.313, 13.638], [4.682, 3.982, 14.264], [5.407, 6.472, 15.536], [10.134, 2.169, 12.816], [7.049, 1.06, 14.277], [3.864, 3.324, 15.409], [1.594, 8.269, 15.719], [0.471, 9.968, 12.201], [10.049, 3.601, 12.316], [0.562, 5.619, 14.097], [4.745, 5.716, 16.741], [2.645, 2.683, 14.729], [0.093, 7.942, 15.518], [7.21, 8.242, 15.54], [6.852, 6.787, 15.229], [9.217, 0.573, 15.592], [2.254, 1.319, 14.105], [7.063, 6.645, 13.673], [10.44, 6.467, 15.224]]}, "structure_after_r2SCAN": {"cell_angstrom": [10.5, 10.5, 29.0], "elements": "O O Si O O Si O Si Si O O O Si O O O O O O O O O O Si O O O O O Si Si O Si Si O O O O Si O O O O Si Si O Si Si Si O O Si Si O Si O O O Si O O O Si O Si O O Si O O O Si O O Hf O O O Hf O Hf O O O O O O Hf O O Hf O O O O O Hf O Hf O Hf O Hf O Hf Hf O Hf Hf Hf O Hf O O Hf O O Hf O Hf O Hf O O O O O O O O Hf Hf O Hf O O O O Hf O Hf O O O O O O O O O O Be P O O P Be Be O P O P O Be O O", "tags": "1011100100000111101111000110011001011110001000101000001011010010000110101212212112111221121111211222112222122221212121221122122111121112222112121111111111111111111111", "positions_angstrom": [[5.862, 4.655, 12.216], [4.267, 9.809, 8.722], [3.93, 0.998, 11.679], [8.78, 2.389, 17.436], [2.72, 0.321, 12.632], [1.011, 0.326, 6.675], [6.202, 9.382, 6.802], [6.863, 0.097, 11.818], [4.406, 6.244, 7.144], [1.91, 1.123, 5.574], [3.037, 5.492, 7.535], [6.726, 3.792, 5.114], [10.164, 8.204, 6.562], [0.999, 6.318, 9.974], [7.58, 0.229, 13.284], [5.229, 0.004, 11.846], [8.673, 3.637, 11.374], [7.624, 4.59, 7.532], [2.117, 9.385, 10.351], [6.635, 6.909, 11.103], [0.617, 3.858, 11.313], [3.297, 1.103, 10.173], [8.337, 10.475, 7.793], [10.288, 6.881, 9.104], [7.386, 8.302, 8.841], [1.984, 3.954, 9.28], [7.602, 9.321, 11.172], [5.408, 3.419, 7.396], [9.9, 5.67, 8.098], [1.796, 9.508, 11.947], [5.86, 6.266, 12.387], [10.489, 1.35, 7.381], [3.357, 1.663, 6.1], [1.599, 4.907, 10.508], [8.288, 2.269, 6.461], [1.896, 5.854, 13.773], [2.791, 5.449, 11.411], [4.289, 2.483, 12.149], [7.69, 7.908, 10.374], [9.252, 4.658, 5.61], [2.946, 2.609, 7.382], [0.332, 9.541, 5.949], [4.389, 6.848, 12.662], [2.288, 4.052, 7.71], [7.985, 3.82, 6.142], [8.599, 2.178, 9.096], [7.766, 2.754, 10.335], [4.647, 9.438, 7.181], [2.831, 10.319, 9.257], [0.233, 6.815, 5.928], [1.908, 10.267, 7.9], [6.268, 4.406, 8.386], [8.918, 1.454, 7.699], [4.84, 5.424, 5.778], [5.328, 3.38, 13.044], [10.433, 8.205, 8.177], [2.183, 8.062, 12.502], [6.595, 3.74, 9.798], [7.622, 9.087, 7.456], [9.149, 7.198, 10.251], [4.16, 0.255, 6.328], [5.475, 5.844, 8.352], [5.692, 1.955, 16.618], [4.175, 7.852, 6.934], [10.364, 5.351, 6.566], [8.543, 8.26, 6.403], [1.026, 4.237, 6.709], [2.79, 6.544, 12.66], [3.235, 4.478, 16.317], [4.233, 2.712, 5.184], [7.132, 1.466, 11.015], [5.255, 3.833, 5.8], [0.974, 10.314, 18.14], [5.442, 0.909, 23.793], [4.986, 2.639, 19.654], [5.446, 4.409, 23.802], [0.191, 0.907, 23.793], [6.328, 3.42, 16.553], [1.487, 9.65, 23.424], [2.975, 6.786, 17.536], [3.565, 6.118, 19.356], [8.212, 2.657, 22.034], [4.38, 0.843, 20.287], [9.306, 0.915, 20.247], [3.681, 9.58, 17.848], [7.884, 7.909, 23.845], [5.49, 6.156, 21.841], [8.841, 2.69, 19.372], [3.111, 2.653, 18.895], [5.487, 9.659, 21.836], [-0.311, 6.195, 19.56], [8.999, -0.264, 18.056], [9.252, 7.905, 20.199], [5.1, 5.595, 18.07], [5.492, 2.665, 21.839], [8.765, 5.613, 18.332], [6.969, 4.908, 17.708], [0.239, 6.153, 21.841], [1.489, 2.653, 23.427], [5.443, 7.91, 23.794], [9.709, 0.134, 13.752], [4.113, 4.418, 20.29], [6.739, 9.656, 23.419], [2.959, 9.652, 22.034], [9.325, 0.907, 22.319], [6.74, 2.655, 23.423], [6.409, 0.767, 15.752], [6.74, 6.156, 23.426], [1.488, 6.151, 23.428], [9.324, 7.906, 22.32], [2.632, 7.903, 23.851], [4.92, 9.637, 19.318], [2.637, 4.401, 23.853], [0.922, 7.881, 19.019], [4.073, 7.903, 22.323], [6.534, 9.186, 18.343], [2.962, 6.153, 22.04], [-0.292, 1.047, 17.013], [0.191, 7.903, 23.796], [9.328, 4.406, 22.324], [0.387, 2.413, 18.666], [-0.341, 9.602, 19.583], [7.884, 0.903, 23.844], [8.211, 9.657, 22.028], [9.025, 8.146, 16.494], [2.632, 0.898, 23.846], [0.242, 2.663, 21.84], [1.62, 5.225, 19.441], [-0.775, 4.282, 20.263], [4.087, 7.906, 20.1], [2.033, 8.592, 17.521], [4.078, 4.405, 22.327], [5.571, 1.392, 18.113], [1.611, 3.255, 19.886], [9.675, 8.639, 14.133], [2.964, 2.656, 22.04], [0.238, 9.654, 21.837], [7.887, 4.404, 23.847], [4.073, 0.903, 22.321], [6.916, 3.498, 19.304], [7.55, 9.601, 16.718], [0.195, 4.406, 23.801], [0.766, 0.761, 14.983], [8.212, 6.156, 22.037], [4.195, 2.144, 15.884], [9.946, 4.582, 13.358], [7.138, 6.125, 16.093], [6.44, 2.466, 13.673], [4.42, 4.059, 14.221], [4.764, 6.604, 15.486], [10.026, 2.108, 12.807], [6.881, 1.196, 14.331], [3.505, 3.422, 15.3], [0.952, 8.402, 15.846], [0.323, 10.008, 12.206], [9.95, 3.528, 12.294], [0.439, 5.586, 14.096], [4.016, 5.891, 16.695], [2.301, 2.831, 14.558], [-0.443, 7.86, 15.405], [6.464, 8.451, 15.42], [6.213, 6.96, 15.228], [8.884, 0.35, 15.588], [1.865, 1.428, 14.239], [6.666, 6.659, 13.748], [10.154, 6.376, 15.139]]}, "run_times": ["melt and quench of 2 cells with the learned potential PET-MAD, 64 runs (166 atoms): 2,256 to 5,092 s each on 4 vCPUs (AMD EPYC, Intel Xeon).", "r²SCAN relaxation, 126 runs (166 atoms): 120 to 810 s each on 16 vCPUs (AMD EPYC, Intel Xeon).", "HSE06 single point, 4 runs (166 atoms): 592 to 668 s each on 16 vCPUs (AMD EPYC, Intel Xeon)."]}